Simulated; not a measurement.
{"formula": "BaPbBr2F2", "space_group": "P4mm", "property": "electric field gradients and quadrupole couplings", "method": {"name": "r²SCAN", "program": "dft", "known_error": "In our tests on 74 crystals, 83 quadrupole couplings of various elements lay typically 10% from the measured ones, and within 25% four times in five, though small ones can be far off."}, "notes": ["The gradients are for atoms at rest. Vzz is the tensor's principal value of largest size. A coupling is the size of eQVzz/h, for the isotope's tabulated quadrupole moment Q (Stone, IAEA, INDC(NDS)-0833, 2021). A site's number counts its element's sites in the structure's order.", "Spin–orbit coupling is left out, which can move the gradients at and beside Pb. In our tests it moved some heavy elements' by next to nothing, and Bi's in Bi₂Se₃ by over half.", "We haven't compared a gradient at Pb with measurement, so the known error doesn't cover it.", "The remaining notes are on the crystal's structure and ground state.", "Without spin–orbit coupling, the gap in r²SCAN of a halide of Tl or Pb is typically about 10% too narrow.", "With spin–orbit coupling a gap in r²SCAN is usually too narrow, so it needn't be nearer the real one than the gap without."], "structure": {"cell": {"a": 4.368, "c": 7.506}, "sites": [["Ba", "1a", 0, 0, 0], ["Pb", "1b", 0.5, 0.5, 0.383], ["Br", "1a", 0, 0, 0.5318], ["Br", "1b", 0.5, 0.5, 0.83], ["F", "2c", 0.5, 0, 0.1971]], "relaxed_in": "r²SCAN", "starting_structure": "a calculated one from the Open Quantum Materials Database"}, "values": {"sites": {"Ba": {"Vzz_1e21_V_per_m2": 2.04, "asymmetry": 0.0, "isotope": "137Ba", "quadrupole_coupling_size_MHz": 11.6, "highest_NQR_line_MHz": 5.81}, "Pb": {"Vzz_1e21_V_per_m2": 6.09, "asymmetry": 0.0}, "Br1": {"Vzz_1e21_V_per_m2": -8.16, "asymmetry": 0.0, "Vzz_axis": "along c (towards a neighbouring Ba)", "isotope": "79Br", "quadrupole_coupling_size_MHz": 60.9, "highest_NQR_line_MHz": 30.4}, "Br2": {"Vzz_1e21_V_per_m2": 1.79, "asymmetry": 0.0, "Vzz_axis": "along c (towards a neighbouring Pb)", "isotope": "79Br", "quadrupole_coupling_size_MHz": 13.4, "highest_NQR_line_MHz": 6.69}, "F": {"Vzz_1e21_V_per_m2": 3.14, "asymmetry": 0.58}}}, "ground_state": {"method": "r²SCAN", "program": "dft", "energy_above_hull_meV_per_atom": 15, "magnetic_order": "none"}, "notes_on_the_results": {"notes": ["By Löwdin's projections, Br1's p orbital along the axis of Vzz holds 1.85 electrons, and the two across it 1.79 each on average; Br2's p orbital along the axis of Vzz holds 1.81 electrons, and the two across it 1.81 each on average. These counts move charge from anions to cations, so they compare only between sites with like neighbours, and to about 0.03 electron. In our tests an imbalance of under 0.2 electron followed the gradient poorly."]}, "run_times": {"this_property": ["r²SCAN single point with electric field gradients (6 atoms, 294 k-points): 10 s on 4 vCPUs (Intel Xeon).", "r²SCAN single point (6 atoms, 294 k-points): 14 s on 4 vCPUs (Intel Xeon).", "Together these used 96 vCPU-seconds."]}}